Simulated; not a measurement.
{"formula": "Sn4Se3S", "space_group": "Pm", "property": "surface energy and band edges", "of": {"face": "(1 0 2)", "terminations": ["S, with Se at 0.32 Å beneath it as cut", "Se, with Se at 0.28 Å and 2 Sn at 0.59 Å beneath it as cut"]}, "method": {"name": "r²SCAN+rVV10 on a slab, with HSE06 for the band edges that are marked so", "program": "dft", "known_error": "In our tests on ten faces, ionisation energies were on average 0.4 eV off in HSE06 and 0.8 in r²SCAN, and up to 1.1 and 1.7 too low (MgO), and seven faces' affinities 0.3 and 0.4 eV off on average, and up to 0.9 and 1.2; the surface energy is untested."}, "notes": ["Layers, chains or molecules can stay where the learned potential left them, with forces under the limit, so the outer atoms' moves are unsure.", "The slab's two sides differ, so its energy and stress are their means, and any pair of numbers is in the order of the terminations.", "The slab is bare and stoichiometric. A learned potential (PET-OMat) chose its cut and starting positions, from which r²SCAN+rVV10 relaxed it, with its middle held. A reconstruction may have been missed.", "The values leave out spin–orbit coupling."], "caution": "The crystal's structure or ground state is in some doubt; see the notes after the results.", "values": {"mean_surface_energy_J_per_m2": 0.37, "ionisation_energy_eV": [5.15, 5.03], "electron_affinity_eV": [4.31, 4.2], "ionisation_energy_hse06_eV": [5.21, 5.09], "electron_affinity_hse06_eV": [4.22, 4.1], "mean_tensile_surface_stress_averaged_over_directions_N_per_m": 0.1, "outer_atoms_move_out_from_slab_middle_A": [{"S": -0.1}, {"Se": 0.04}]}, "structure": {"cell": {"a": 4.559, "b": 4.079, "c": 11.425, "beta": 90.15}, "sites": [["Sn", "1a", 0, 0, 0], ["Sn", "1a", 0.2405, 0, 0.502], ["Sn", "1b", 0.4662, 0.5, 0.2595], ["Sn", "1b", 0.7451, 0.5, 0.7711], ["Se", "1a", 0.3438, 0, 0.7416], ["Se", "1a", 0.8715, 0, 0.2362], ["Se", "1b", 0.8398, 0.5, 0.5332], ["S", "1b", 0.3674, 0.5, 0.0335]], "relaxed_in": "r²SCAN+rVV10", "starting_structure": "a calculated one from the Open Quantum Materials Database", "slab": {"atoms": 40, "thickness_A": 17.8, "surface_cell": {"a": 4.08, "b": 14.64, "gamma": 90.0}}}, "ground_state": {"method": "r²SCAN+rVV10", "program": "dft", "energy_above_hull_meV_per_atom": 3, "magnetic_order": "none"}, "notes_on_the_results": {"notes": ["Relaxing forms new Sn–S bonds of 2.61 Å in place of severed ones.", "The cut breaks 1.7 Sn–S (2.62 Å) and 1.7 Sn–Se (2.78 Å) bonds per nm², besides 11.7 Sn–Se (3.40 to 3.47 Å) and 3.4 Sn–Sn (3.51 Å) contacts, for the two new faces together.", "The remaining notes are on the crystal's structure and ground state.", "At its size, the gap in r²SCAN+rVV10 is typically 20 to 40% too narrow, by our tests, and can be under half the real one."]}, "run_times": {"this_property": ["The learned potential PET-OMat, first guess at the structure, which DFT may not use (8 atoms): 15 s on 4 vCPUs (AMD EPYC).", "The learned potential PET-OMat, screening and relaxations of candidate slabs, 4 runs (at most 128 atoms): from 55 s (1 face) to 2.2 min (12 faces) on 16 vCPUs (AMD EPYC), summing to 5.0 min.", "r²SCAN+rVV10 single point, 18 runs: from 12 s (16 atoms, 49 k-points, cell with vacuum) to 1.8 min (40 atoms, 70 k-points, cell with vacuum) on 16 vCPUs (AMD EPYC), summing to 11 min.", "r²SCAN+rVV10 single point, 8 runs: from 15 s (8 atoms, 168 k-points) to 40 s (24 atoms, 8 k-points, cell with vacuum) on 4 vCPUs, summing to 3.7 min.", "r²SCAN+rVV10 relaxation in a fixed cell, 8 runs (12 k-points, cell with vacuum): from 34 s (24 atoms, 7 steps) to 86 s (40 atoms, 8 steps) on 16 vCPUs (AMD EPYC), summing to 7.2 min.", "r²SCAN+rVV10 single point with band energies, 4 runs (40 atoms, bands at 21 k-points, cell with vacuum): from 76 s to 90 s (both of those: 21 k-points) on 16 vCPUs (AMD EPYC), summing to 5.6 min.", "r²SCAN+rVV10 single point with band energies, 2 runs (8 atoms, bands at 1 k-point): 11 s (96 k-points) and 14 s (72 k-points) on 4 vCPUs.", "HSE06 single point with band energies (8 atoms, 72 k-points, bands at 6 k-points): 23 s on 16 vCPUs (AMD EPYC).", "HSE06 single point, 4 runs (24 atoms, 8 k-points, cell with vacuum): 51 to 85 s each on 16 vCPUs (AMD EPYC), summing to 4.9 min.", "Together these used 9.4 vCPU-hours.", "These runs were for 6 cuts of its faces together."]}}